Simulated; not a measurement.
{"formula": "Hf3ZrO8", "space_group": "I-42m", "property": "point defect", "of": {"defect": "interstitial O"}, "method": {"name": "r²SCAN supercell at one k-point, searched from several starting structures in PBEsol, corrected for its size, and set against HSE06's band edges", "program": "VASP 6.6.1, with our DFT code for the band edges and the permittivity, and pydefect 0.10.1 for the correction", "known_error": "This sort of defect wasn't checked systematically, but donors' levels deeper than 0.1 eV were 0.4 eV from measured ones on average, and anion vacancies' 0.6 eV; formation energies were 0.5 eV off for Schottky and Frenkel pairs, nearly all in halides, and a like calculation of neutral oxygen vacancies was 0.8 eV off."}, "notes": ["Charges from +4 to −2 were calculated, in a supercell of 60 atoms whose images lie 9.6 Å apart. There, at one mean-value k-point, away from Γ, VASP relaxed 33 defect structures with PBEsol, and then, with r²SCAN, the best at each charge that the defect held. A relaxation stops, often at its first step in the second functional, once it is predicted to gain under 4 meV more in the first or 8 meV in the second, and that gain is counted. One that runs out of steps may have up to 50 meV left. The size correction (after Kumagai and Oba) uses a static permittivity of 17 to 129 by axis.", "Each charge's spin was chosen in PBEsol, at a k-point that splits degenerate levels, so a higher one may be the true one. Only its likeliest places were calculated, so a lower one may have been missed. Only the nearest neighbours are listed, so longer bonds may be left out.", "The remaining notes are on the crystal's structure and ground state.", "The gap in r²SCAN is typically 20 to 30% too narrow, by our tests."], "caution": "Some of these results are doubtful; see the notes after them.", "structure": {"cell": {"a": 5.067, "c": 10.419}, "sites": [["Hf", "2a", 0, 0, 0], ["Hf", "4d", 0, 0.5, 0.25], ["Zr", "2b", 0, 0, 0.5], ["O", "8i", 0.2487, 0.2487, 0.0985], ["O", "8i", 0.2498, 0.2498, 0.3478]], "relaxed_in": "r²SCAN", "starting_structure": "an ordered model of a disordered alloy, made by putting other elements into a structure from the Materials Project or the Crystallography Open Database and relaxing it with the learned potential PET-OMat"}, "values": {"stable_charges": null, "transition_levels": null, "formation_energy_with_fermi_level_at_valence_band_top_eV": null, "formation_energy_with_fermi_level_in_mid_gap_eV": null}, "ground_state": {"method": "r²SCAN", "program": "our DFT code", "energy_above_hull_meV_per_atom": 43, "magnetic_order": "none"}, "notes_on_the_results": {"notes": ["The band edges are HSE06's, by our DFT code, 6.2 eV apart. Aligned by the mean electrostatic potential, HSE06's valence-band top lies 0.68 eV below r²SCAN's, and its conduction-band bottom 0.45 eV above r²SCAN's, whose gap is 5.02 eV with the supercell's settings. These values leave out spin–orbit coupling, which hardly changes the ground state's gap. Unless it is said below, a deep level stays put while those edges move, so its depth changes by that edge's shift.", "The defect's levels aren't settled, since at a charge of +4 and −2 the whole cell rearranged. Started from the same rearrangement, the perfect supercell gains nothing that matters in PBEsol, so the rearrangement is the defect's own, and reaches too far for this cell.", "The study goes on without counting those runs of the defect, so none of the numbers below is settled. That leaves no calculated state at a charge of −2, though one there may be stable. It may lie far lower, so any formation energy below may be far too high, and any charge beyond those that were calculated is a guess. As the Fermi level rises through the gap, the defect's charge goes from +4 to +3, then +2, then 0, then −1. (+4/+3) lies 1.14 eV above the valence-band top and 5.01 eV below the conduction-band bottom. (+3/+2) lies 1.15 eV above the valence-band top and 5.00 eV below the conduction-band bottom. (+2/0) lies 1.17 eV above the valence-band top and 4.99 eV below the conduction-band bottom. It takes more than one electron at once (negative U), and there the charge +1 lies 0.67 eV higher. (0/−1) lies 2.59 eV above the valence-band top and 3.57 eV below the conduction-band bottom.", "At a charge of −1, with one unpaired electron and 84% of the atoms' spin on two O, it has 3 O at 2.01 to 2.34 Å, 1 Zr at 2.10 Å and 2 Hf at 2.13 Å, and one O atom has moved 1.0 Å away from it. At a charge of 0, it has 1 O at 1.49 Å. At a charge of +2, it has 1 O at 1.48 Å, and one O atom has moved 1.1 Å away from it. At a charge of +3, with one unpaired electron and 60% of the atoms' spin on two O, it has 1 O at 1.41 Å, and one O atom has moved 1.1 Å away from it. At a charge of +4, it has 2 O at 1.46 Å, and one O atom has moved 1.3 Å away from it.", "Formation energy, not settled: 2.46 eV with the Fermi level in mid-gap (−1.68 eV at the valence-band top and −0.62 eV at the conduction-band bottom), under the conditions of growth that favour the defect most, with a chemical potential, counted from the element at 0 K, of −1.10 eV for O, in equilibrium with O₂ gas at 1000 K and 1 bar. Under the conditions that favour it least, it costs 4.32 eV more. Where the energy is below zero, the defect would form until it had moved the Fermi level. These energies put the crystal 43 meV per atom above its competing phases of other formulas, so it is taken as level with them, which narrows the chemical potentials' range or fixes them.", "At a charge of 0 the defect can capture an electron from the conduction-band bottom, which frees 3.57 eV. Its luminescence isn't settled, since its levels aren't, so these numbers are only for information. The atoms then move, by 7.0 amu^½ Å in mass-weighted distance, and give 3.41 eV to phonons, so the emission peaks at 0.16 eV. Of that relaxation, 0.38 eV is the correction for the cell's size, mostly for the ions' polarisation beyond it. The motion and its forces are only those within the cell. By the forces that set off that motion, the phonons' mean energy is 37 meV, and so the Huang–Rhys factor is 92. That makes the band 0.84 eV wide at half its height in the cold, and 1.07 eV at 300 K. The two states' parabolas cross 0.00 eV up, which is the classical barrier to capture without light. Any error in HSE06's gap passes into these energies.", "At a charge of +4 and −2 at least one starting structure didn't settle, or rearranged the whole cell, and is left out.", "These further numbers aren't settled. States at a charge of +4 and −2 aren't counted, since the whole cell rearranged. If they are counted, then by r²SCAN's own states, at +4, +3, +2, +1, 0, −1 and −2, (+4/0) lies 1.40 eV above the valence-band top, and (0/−2) lies 2.14 eV above the valence-band top. The formation energy in mid-gap is then 1.07 eV, under the conditions of growth that favour the defect most."]}, "run_times": {"this_property": ["Our DFT code, HSE06 single point with band energies (12 atoms, 75 k-points, bands at 6 k-points): 74 s on 16 vCPUs (AMD EPYC).", "Our DFT code, r²SCAN single point with band energies (12 atoms, 147 k-points, bands at 4 k-points): 9 s on 4 vCPUs (AMD EPYC).", "Our DFT code, r²SCAN DFPT Γ-point phonons, permittivity and Born charges with their ground state (12 atoms, 75 k-points, further k-points of its own for the field's response): 20 s on 16 vCPUs (AMD EPYC).", "pydefect, finite-size charge corrections, 36 runs: 2 to 4 s each on 4 vCPUs, summing to 82 s.", "Its runs, timed or not, include those on the perfect crystal, and any on an element, but not those behind its hull of competing phases."]}}